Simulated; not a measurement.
{"formula": "MgNi2P2", "space_group": "I4/mmm", "property": "plasma frequency and Fermi velocity", "method": {"name": "r²SCAN", "program": "The DFT code and BoltzTraP2 26.3.1", "known_error": "In our tests on 28 metals, its plasma frequencies missed the measured ones by 13% in the median and were mostly too high, most of all in the magnets Fe and FeSn, at 1.7 and 2.6 times the measured."}, "notes": ["BoltzTraP2 interpolated the bands from 278 irreducible k-points. The sums over the Fermi surface are at 300 K, without spin–orbit coupling. The plasma frequency is Drude's, unscreened. All electrons are taken to have one mean free path λ, which isn't calculated. Correlations that make electrons heavier are left out."], "structure": {"cell": {"a": 3.817, "c": 8.996}, "sites": [["Mg", "2a", 0, 0, 0], ["Ni", "4d", 0, 0.5, 0.25], ["P", "4e", 0, 0, 0.3792]], "relaxed_in": "r²SCAN", "starting_structure": "a calculated one from the Alexandria database"}, "values": {"plasma_frequency_eV": 5.07, "rms_fermi_velocity_1e5_m_per_s": 5.63, "resistivity_times_mean_free_path_1e-16_ohm_m2": 11.1, "lowest_plasma_frequency_eV": 4.71, "highest_plasma_frequency_eV": 5.74, "resistivity_times_mean_free_path_along_best_axis_1e-16_ohm_m2": 8.64, "resistivity_times_mean_free_path_along_worst_axis_1e-16_ohm_m2": 12.9}, "ground_state": {"method": "r²SCAN", "program": "dft", "energy_above_hull_meV_per_atom": 22, "magnetic_order": "none"}, "notes_on_the_results": {"notes": ["The plasma frequency is 4.71 eV in the ab plane and 5.74 along c, with a root mean square of 5.07. On their own k-mesh, these sums have 0.41 states per eV and atom at the Fermi level.", "The resistivity times λ is 12.9 × 10⁻¹⁶ Ω m² in the ab plane and 8.64 along c, with a harmonic mean of 11.1."]}, "run_times": {"this_property": ["r²SCAN single point with band energies, 3 runs (5 atoms, 600 k-points): from 8 s (bands at 114 k-points) to 14 s (bands at 320 k-points) on 4 vCPUs (AMD EPYC), summing to 34 s.", "BoltzTraP2, band interpolation and Boltzmann transport, 2 runs (5 atoms, 3 bands): 8 s (114 irreducible k-points) and 8 s (278 irreducible k-points) on 4 vCPUs (Intel Xeon).", "Together these used 3.3 vCPU-minutes."]}}